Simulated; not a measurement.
{"series": "Ions by the loss of allyl from Ir(allyl)(CO)ₙ, in the gas", "what_changes": "the number of CO ligands, n", "about": "These values are gathered from the members' own records, and the series may have further members that aren't given here. A pair of members is compared in the methods that have both. The methods disagree on it if two put it in opposite orders, each by more than any stated margin, and it's otherwise too close to tell if one is within that margin. Signs are counted likewise. A percentage is null where the mean size is within the margin. Agreement between methods doesn't show that they're right.", "quantities": [{"quantity": "the threshold at 0 K of dissociative attachment, with the electron on what is lost, in eV", "methods_and_checks": ["A threshold is the least energy that an electron has to bring for the parts at rest, with no barrier or resonance calculated, and a negative one means that the step gives out energy. Single points in PySCF, in a triple-zeta basis with diffuse functions (quadruple zeta for CCSD(T)), on ωB97X-D3(BJ) structures, with a shared spin–orbit shift and, unless the value is vertical, zero-point energy. A member may never have been made. Each ion has the lowest form that any start reached. Other isomers weren't searched for, and may lie lower. Thresholds of attachment aren't checked against measurements."], "members": [{"member": "e⁻ + Ir(allyl) → Ir + allyl⁻", "note": "ωB97M-V is 0.37 eV from CCSD(T) for this value, so the main value is unsure. The spin–orbit shift, which is only rough for a transition metal's ions, is 0.53 eV for this value.", "ωB97M-V": 2.43, "PBE0-D3(BJ)": 2.6, "r²SCAN-D4": 2.74, "B2GP-PLYP-D3(BJ)": 2.89, "CCSD(T)": 2.8}, {"member": "e⁻ + Ir(allyl)(CO) → Ir(CO) + allyl⁻", "ωB97M-V": 2.39, "PBE0-D3(BJ)": 2.55, "r²SCAN-D4": 2.54, "B2GP-PLYP-D3(BJ)": 2.67, "CCSD(T)": 2.55}, {"member": "e⁻ + Ir(allyl)(CO)2 → Ir(CO)2 + allyl⁻", "ωB97M-V": 2.87, "PBE0-D3(BJ)": 3.05, "r²SCAN-D4": 3.07, "B2GP-PLYP-D3(BJ)": 3.2, "CCSD(T)": 3.05}, {"member": "e⁻ + Ir(allyl)(CO)3 → Ir(CO)3 + allyl⁻", "ωB97M-V": 2.42, "PBE0-D3(BJ)": 2.39, "r²SCAN-D4": 2.29, "B2GP-PLYP-D3(BJ)": 2.59}], "agreement": {"margin": 0.05, "all methods": {"on_each_member's_sign": {"agree": 4, "disagree": 0}, "on_each_pair's_order": {"agree": 3, "disagree": 0, "too_close_to_tell": 3}}, "PBE0-D3(BJ) against ωB97M-V": {"on_each_member's_sign": {"agree": 4, "disagree": 0}, "on_each_pair's_order": {"agree": 3, "disagree": 0, "too_close_to_tell": 3}, "mean_difference": 0.12, "mean_absolute_difference_as_percent_of_the_mean_size": 5.3, "mean_absolute_difference_in_changes_between_members_as_percent_of_their_mean_size": 44.1}, "r²SCAN-D4 against ωB97M-V": {"on_each_member's_sign": {"agree": 4, "disagree": 0}, "on_each_pair's_order": {"agree": 3, "disagree": 0, "too_close_to_tell": 3}, "mean_difference": 0.132, "mean_absolute_difference_as_percent_of_the_mean_size": 7.8, "mean_absolute_difference_in_changes_between_members_as_percent_of_their_mean_size": 94.5}, "B2GP-PLYP-D3(BJ) against ωB97M-V": {"on_each_member's_sign": {"agree": 4, "disagree": 0}, "on_each_pair's_order": {"agree": 3, "disagree": 0, "too_close_to_tell": 3}, "mean_difference": 0.31, "mean_absolute_difference_as_percent_of_the_mean_size": 12.3, "mean_absolute_difference_in_changes_between_members_as_percent_of_their_mean_size": 63.4}, "CCSD(T) against ωB97M-V": {"on_each_member's_sign": {"agree": 3, "disagree": 0}, "on_each_pair's_order": {"agree": 2, "disagree": 0, "too_close_to_tell": 1}, "mean_difference": 0.237, "mean_absolute_difference_as_percent_of_the_mean_size": 9.2, "mean_absolute_difference_in_changes_between_members_as_percent_of_their_mean_size": 43.7}}}, {"quantity": "the threshold at 0 K of dissociative ionisation, in eV", "methods_and_checks": ["A threshold is the least energy that an electron has to bring for the parts at rest, with no barrier or resonance calculated, and a negative one means that the step gives out energy. Single points in PySCF, in a triple-zeta basis with diffuse functions (quadruple zeta for CCSD(T)), on ωB97X-D3(BJ) structures, with a shared spin–orbit shift and, unless the value is vertical, zero-point energy. A member may never have been made. Each ion has the lowest form that any start reached. Other isomers weren't searched for, and may lie lower. The check that follows covers only the members that are marked as within it. On 16 measured thresholds of dissociative ionisation (of halomethanes, three hydrides and three carbonyls), ωB97M-V is off by a mean of 0.25 eV (2.1%), which passes the limit of 3% that was set beforehand, as do its trends."], "members": [{"member": "e⁻ + Ir(allyl) → Ir⁺ + allyl + 2 e⁻", "note": "The methods disagree on the spin of Ir⁺: the triplet is lower in ωB97M-V, by up to 0.13 eV. The relaxed Ir⁺ is taken as the quintet in every method. CCSD(T) is unsure, since its triples move it by 0.81 eV for this value. Its own record has more doubts.", "ωB97M-V": 11.77, "PBE0-D3(BJ)": 11.86, "r²SCAN-D4": 11.92, "B2GP-PLYP-D3(BJ)": 12.17, "CCSD(T)": 11.94}, {"member": "e⁻ + Ir(allyl)(CO) → Ir(CO)⁺ + allyl + 2 e⁻", "note": "ωB97M-V is 0.41 eV from CCSD(T) for this value, so the main value is unsure. CCSD(T) is unsure, since its triples move it by 0.70 eV for this value.", "ωB97M-V": 11.29, "PBE0-D3(BJ)": 11.52, "r²SCAN-D4": 11.61, "B2GP-PLYP-D3(BJ)": 11.9, "CCSD(T)": 11.7}, {"member": "e⁻ + Ir(allyl)(CO)2 → Ir(CO)2⁺ + allyl + 2 e⁻", "note": "The triplet of Ir(CO)2⁺ lies too close to its singlet to be sure of its spin.", "ωB97M-V": 11.83, "PBE0-D3(BJ)": 11.91, "r²SCAN-D4": 11.92, "B2GP-PLYP-D3(BJ)": 12.19, "CCSD(T)": 11.97}, {"member": "e⁻ + Ir(allyl)(CO)3 → Ir(CO)3⁺ + allyl + 2 e⁻", "ωB97M-V": 10.44, "PBE0-D3(BJ)": 10.56, "r²SCAN-D4": 10.58, "B2GP-PLYP-D3(BJ)": 10.8}], "agreement": {"margin": 0.05, "all methods": {"on_each_member's_sign": {"agree": 4, "disagree": 0}, "on_each_pair's_order": {"agree": 5, "disagree": 0, "too_close_to_tell": 1}}, "PBE0-D3(BJ) against ωB97M-V": {"on_each_member's_sign": {"agree": 4, "disagree": 0}, "on_each_pair's_order": {"agree": 5, "disagree": 0, "too_close_to_tell": 1}, "mean_difference": 0.13, "mean_absolute_difference_as_percent_of_the_mean_size": 1.1, "mean_absolute_difference_in_changes_between_members_as_percent_of_their_mean_size": 10.3}, "r²SCAN-D4 against ωB97M-V": {"on_each_member's_sign": {"agree": 4, "disagree": 0}, "on_each_pair's_order": {"agree": 5, "disagree": 0, "too_close_to_tell": 1}, "mean_difference": 0.175, "mean_absolute_difference_as_percent_of_the_mean_size": 1.5, "mean_absolute_difference_in_changes_between_members_as_percent_of_their_mean_size": 15.1}, "B2GP-PLYP-D3(BJ) against ωB97M-V": {"on_each_member's_sign": {"agree": 4, "disagree": 0}, "on_each_pair's_order": {"agree": 5, "disagree": 0, "too_close_to_tell": 1}, "mean_difference": 0.433, "mean_absolute_difference_as_percent_of_the_mean_size": 3.8, "mean_absolute_difference_in_changes_between_members_as_percent_of_their_mean_size": 17.0}, "CCSD(T) against ωB97M-V": {"on_each_member's_sign": {"agree": 3, "disagree": 0}, "on_each_pair's_order": {"agree": 2, "disagree": 0, "too_close_to_tell": 1}, "mean_difference": 0.24, "mean_absolute_difference_as_percent_of_the_mean_size": 2.1, "mean_absolute_difference_in_changes_between_members_as_percent_of_their_mean_size": 50.0}}}, {"quantity": "the threshold at 0 K of dissociative attachment, with the electron on what remains, in eV", "methods_and_checks": ["A threshold is the least energy that an electron has to bring for the parts at rest, with no barrier or resonance calculated, and a negative one means that the step gives out energy. Single points in PySCF, in a triple-zeta basis with diffuse functions (quadruple zeta for CCSD(T)), on ωB97X-D3(BJ) structures, with a shared spin–orbit shift and, unless the value is vertical, zero-point energy. A member may never have been made. Each ion has the lowest form that any start reached. Other isomers weren't searched for, and may lie lower. Thresholds of attachment aren't checked against measurements."], "members": [{"member": "e⁻ + Ir(allyl) → Ir⁻ + allyl", "note": "The spin–orbit shift, which is only rough for a transition metal's ions, is 0.31 eV for this value.", "ωB97M-V": 1.52, "PBE0-D3(BJ)": 1.59, "r²SCAN-D4": 1.48, "B2GP-PLYP-D3(BJ)": 1.86, "CCSD(T)": 1.62}, {"member": "e⁻ + Ir(allyl)(CO) → Ir(CO)⁻ + allyl", "note": "ωB97M-V is 0.40 eV from CCSD(T) for this value, so the main value is unsure.", "ωB97M-V": 1.99, "PBE0-D3(BJ)": 1.77, "r²SCAN-D4": 1.6, "B2GP-PLYP-D3(BJ)": 1.66, "CCSD(T)": 1.58}, {"member": "e⁻ + Ir(allyl)(CO)2 → Ir(CO)2⁻ + allyl", "note": "ωB97M-V is 0.35 eV from CCSD(T) for this value, so the main value is unsure.", "ωB97M-V": 1.73, "PBE0-D3(BJ)": 1.42, "r²SCAN-D4": 1.15, "B2GP-PLYP-D3(BJ)": 1.29, "CCSD(T)": 1.38}, {"member": "e⁻ + Ir(allyl)(CO)3 → Ir(CO)3⁻ + allyl", "ωB97M-V": 0.47, "PBE0-D3(BJ)": 0.2, "r²SCAN-D4": -0.09, "B2GP-PLYP-D3(BJ)": 0.28}], "agreement": {"margin": 0.05, "all methods": {"on_each_member's_sign": {"agree": 3, "disagree": 1}, "on_each_pair's_order": {"agree": 4, "disagree": 2}}, "PBE0-D3(BJ) against ωB97M-V": {"on_each_member's_sign": {"agree": 4, "disagree": 0}, "on_each_pair's_order": {"agree": 5, "disagree": 1}, "mean_difference": -0.182, "mean_absolute_difference_as_percent_of_the_mean_size": 15.2, "mean_absolute_difference_in_changes_between_members_as_percent_of_their_mean_size": 24.9}, "r²SCAN-D4 against ωB97M-V": {"on_each_member's_sign": {"agree": 3, "disagree": 1}, "on_each_pair's_order": {"agree": 5, "disagree": 1}, "mean_difference": -0.392, "mean_absolute_difference_as_percent_of_the_mean_size": 27.5, "mean_absolute_difference_in_changes_between_members_as_percent_of_their_mean_size": 37.5}, "B2GP-PLYP-D3(BJ) against ωB97M-V": {"on_each_member's_sign": {"agree": 4, "disagree": 0}, "on_each_pair's_order": {"agree": 4, "disagree": 2}, "mean_difference": -0.155, "mean_absolute_difference_as_percent_of_the_mean_size": 22.8, "mean_absolute_difference_in_changes_between_members_as_percent_of_their_mean_size": 52.0}, "CCSD(T) against ωB97M-V": {"on_each_member's_sign": {"agree": 3, "disagree": 0}, "on_each_pair's_order": {"agree": 1, "disagree": 1, "too_close_to_tell": 1}, "mean_difference": -0.22, "mean_absolute_difference_as_percent_of_the_mean_size": 16.4, "mean_absolute_difference_in_changes_between_members_as_percent_of_their_mean_size": 108.5}}}]}